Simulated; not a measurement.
{"material": "amorphous Hf₇₄La₂₆ oxynitride with 27% N", "nominal_atomic_percent": {"Hf": 27.95, "La": 9.82, "N": 16.8, "O": 45.43}, "how_its_cells_were_made": "The learned potential PET-MAD-S 1.6 cooled 6 melts of about 99 atoms (starting temperature 4500 K) at 98 to 99 K/ps, with its pressure corrected to DFT's, to 45% of their starting temperature, and then to 300 K in a few ps. VASP, in r²SCAN+rVV10 without spin, then relaxed each glass's atoms and volume at 0 K. Springs kept the hot anions from pairing. So fast a quench leaves more disorder than a real glass has, and the composition may really crystallise or unmix.", "cell": "Number 3 of 6. One cell's values scatter about the glass's.", "atoms_in_the_cell": {"Hf": 27, "La": 10, "N": 16, "O": 45}, "structure": {"method": "A learned potential's quench, last relaxed in r²SCAN+rVV10 by our DFT code.", "cubic_cell_side_angstrom": 11.063, "positions_angstrom": {"Hf": [[5.71, 7.83, 4.95], [9.42, 7.63, 9.24], [9.69, 1.19, 7.85], [0.92, 2.9, 6.76], [6.45, 2.63, 6.69], [8.89, 4.64, 5.96], [6.28, 3.88, 9.8], [6.8, 6.38, 7.82], [1.17, 6.01, 0.07], [4.83, 6.01, 1.98], [9.04, 7.7, 5.84], [8.73, 9.94, 3.74], [7.77, 4.16, 1.41], [10.86, 8.72, 1.27], [6.0, 4.82, 4.54], [2.13, 10.68, 1.36], [5.51, 10.24, 2.82], [0.68, 10.03, 6.51], [3.71, 4.21, 7.65], [7.93, 1.92, 3.66], [9.19, 4.51, 9.25], [1.32, 9.65, 9.47], [3.58, 8.74, 7.22], [2.99, 3.96, 4.62], [3.67, 0.31, 5.39], [4.53, 9.36, 10.8], [4.07, 6.38, 10.07]], "La": [[7.41, 0.57, 0.01], [4.39, 2.41, 1.44], [7.64, 7.57, 1.19], [10.69, 5.02, 2.93], [4.05, 1.06, 8.97], [1.0, 6.41, 7.56], [2.27, 8.39, 3.88], [6.95, 10.25, 7.31], [0.62, 1.39, 3.75], [1.02, 2.37, 10.52]], "N": [[5.11, 5.51, 8.59], [1.95, 8.1, 6.24], [5.6, 4.78, 0.45], [2.1, 4.68, 6.33], [3.4, 8.2, 9.31], [7.66, 4.15, 7.76], [7.9, 6.29, 9.58], [4.78, 3.81, 5.88], [0.84, 9.83, 2.59], [7.07, 6.19, 5.69], [4.41, 9.44, 5.11], [7.43, 3.43, 4.97], [2.7, 10.51, 7.52], [8.19, 3.4, 10.59], [10.09, 9.38, 5.38], [10.53, 3.02, 8.36]], "O": [[5.25, 0.88, 6.68], [5.19, 11.02, 0.97], [0.17, 11.05, 8.48], [6.72, 5.53, 2.72], [1.83, 10.62, 4.88], [1.5, 3.74, 3.38], [0.01, 8.56, 8.16], [8.19, 8.23, 7.69], [7.52, 8.84, 5.04], [5.8, 2.04, 10.49], [5.58, 8.0, 7.1], [6.8, 2.31, 2.09], [2.91, 10.6, 10.47], [9.65, 6.13, 7.27], [9.01, 5.69, 1.32], [5.84, 8.15, 2.91], [3.15, 2.56, 10.61], [3.6, 9.32, 1.87], [9.51, 0.68, 3.43], [5.75, 10.22, 9.49], [0.66, 6.94, 1.89], [2.41, 2.67, 8.12], [3.09, 6.07, 0.89], [2.42, 2.12, 5.32], [10.67, 6.01, 9.67], [4.38, 6.42, 4.22], [4.27, 0.73, 3.51], [1.93, 1.49, 1.75], [8.41, 0.19, 9.0], [9.17, 3.24, 2.61], [7.42, 10.05, 1.91], [0.49, 10.54, 0.06], [5.27, 7.56, 0.31], [9.24, 8.69, 10.9], [0.01, 1.06, 6.24], [6.97, 0.16, 4.08], [9.36, 8.42, 2.6], [8.05, 1.28, 6.61], [2.37, 5.43, 9.4], [0.9, 8.04, 10.66], [0.48, 4.26, 0.58], [4.4, 4.23, 3.06], [5.2, 2.94, 8.28], [9.62, 6.14, 4.71], [10.49, 3.59, 5.42]]}}, "density": {"method": "The volume that VASP's r²SCAN+rVV10 gave after the learned potential's quench.", "known_error": "It was 4% from the measured density (root mean square) in 45 oxide glasses and dense films.", "g_per_cm3": 8.77}, "thermal_conductivity": {"method": "Calculated by the harmonic theory of Allen and Feldman, in r²SCAN+rVV10 without spin, by our plane-wave PAW DFT code. That relaxed the cell's atoms again at its volume, to 0.003 eV/Å, and found its force constants by perturbation theory, at 500 eV and Γ. They were interpolated to 4×4×4 wavevectors, with the long-ranged forces of the Born charges. A mode's diffusivity sums its couplings to the others by the heat flux, and we gave that sum's delta function a Gaussian's standard deviation of 1 meV, which is four spacings of the lower half of the modes. The modes have Bose–Einstein statistics, and the structure is frozen at every temperature. Anharmonicity, the long free paths of sound waves, any electrons' heat and a film's interfaces are left out.", "known_error": "It usually reads low, and it failed its check on films. For about 55 bulk oxide glasses at room temperature, it gave a median 0.8 of the measured value, and 0.65 to 1.1 for eight in ten. About a quarter of those were measured as diffusivities, which we multiplied by our own heat capacities. For 19 oxide and nitride films the median was 0.8 too, but that range was 0.5 to 1.6, and it predicted the changes between one laboratory's films no better than assuming none. In–Zn and In–Ga–Zn oxides read 0.45 to 0.75, and no oxide of Hf or Zr could be checked. Other temperatures are nearly unchecked, and the cold values can be much lower still, as Si₃N₄'s was at 100 K.", "cautions": ["Some of these results are doubtful; see the notes after them."], "at_300_k_w_per_m_k": 0.767, "along_x_y_and_z_at_300_k_w_per_m_k": [0.797, 0.737, 0.767], "by_temperature_w_per_m_k": {"100 K": 0.404, "150 K": 0.54, "200 K": 0.642, "250 K": 0.715, "300 K": 0.767, "400 K": 0.831, "500 K": 0.866, "600 K": 0.887}, "notes_on_the_results": {"cautions": ["In this cell, some interpolated modes away from Γ are imaginary, and are left out."]}}, "dielectric_response": {"method": "Perturbation theory in r²SCAN+rVV10 by our DFT code, on a shifted 2×2×2 mesh, with the ions' part from the harmonic modes at Γ. One soft mode can dominate that part in a cell.", "known_error": "These weren't themselves checked against measurements. In 356 oxide cells both constants were a median 2% above those of a method in VASP, whose static constant erred by about 25% against measured oxides. That one was 1.6 to 1.8 times too high for five of nine films with much La or Zr, and only 0.4 to 0.6 of the four highest measured constants, those of Nb₂O₅, SrTa₂O₆, LaLuO₃ and a bismuth borate.", "electronic_dielectric_constant": 5.09, "static_dielectric_constant": 23.6, "mean_born_charges_e": {"Hf": 4.69, "La": 4.33, "N": -3.17, "O": -2.65}}, "run_times": ["r²SCAN+rVV10 relaxation, perturbation theory with a field and Allen–Feldman sums in our DFT code (98 atoms): 1,136 s on 16 vCPUs (AMD EPYC)."]}